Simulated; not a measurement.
{"formula": "KSnVTe4", "space_group": "Pm", "property": "effective masses", "method": {"name": "r²SCAN+rVV10 without spin–orbit coupling or phonons, as the bare bands' conductivity masses, averaged over each edge's carriers at 300 K", "program": "The DFT code and BoltzTraP2 26.3.1", "known_error": "We have no test on magnets, whose masses depend strongly on the functional."}, "notes": ["A carrier's mass is the harmonic mean over directions.", "The distance to the next band is the least at one k-point, among the states within 0.1 eV of the edge.", "Spin–orbit coupling on its heavy atoms can change the masses markedly.", "The moments are held in their order, which a real crystal may have lost at 300 K. Another order, even of nearly the same energy, can halve or double a heavy mass.", "The remaining notes are on the crystal's structure and ground state.", "A non-collinear magnetic order, of which none was calculated, may be lower.", "r²SCAN+rVV10 can choose the wrong magnetic order, or give one to a crystal that really has none."], "caution": "Some of these results are doubtful; see the notes after them.", "values": {"electron_mass_mₑ": 1.7, "electron_masses_by_direction_mₑ": {"along b": 0.71, "at 19° from [10−1]": 4.2, "at 7° from [101]": 6.8}, "electron_density_of_states_mass_mₑ": 2.8, "effective_density_of_conduction_states_at_300_K_per_cm3": 1.2e+20, "distance_to_the_next_conduction_band_of_its_spin_eV": 0.22, "hole_mass_mₑ": 1.0, "hole_masses_by_direction_mₑ": {"along b": 0.37, "at 11° from [10−1]": 7.5, "along [101]": 15}, "hole_density_of_states_mass_mₑ": 3.5, "effective_density_of_valence_states_at_300_K_per_cm3": 1.6e+20, "distance_to_the_next_valence_band_of_its_spin_eV": 0.14}, "structure": {"cell": {"a": 7.236, "b": 3.946, "c": 8.849, "beta": 107.95}, "sites": [["K", "1a", 0, 0, 0], ["Sn", "1b", 0.3326, 0.5, 0.4913], ["V", "1a", 0.8366, 0, 0.4915], ["Te", "1a", 0.2161, 0, 0.6908], ["Te", "1a", 0.4568, 0, 0.2943], ["Te", "1b", 0.7452, 0.5, 0.6789], ["Te", "1b", 0.9212, 0.5, 0.301]], "relaxed_in": "r²SCAN+rVV10", "starting_structure": "a calculated one, made by putting other elements into a structure from the Materials Project or the Crystallography Open Database and relaxing it with the learned potential PET-OMat"}, "ground_state": {"method": "r²SCAN+rVV10", "program": "dft", "energy_above_hull_meV_per_atom": 80, "magnetic_order": "antiferromagnetic"}, "notes_on_the_results": {"notes": ["HSE06 leaves no gap, so the real crystal may be a semimetal without these band edges.", "The magnetic cell is twice as large as the crystal's primitive cell. That folds the bands, so the next band can be the same one, brought from another wavevector.", "The remaining notes are on the crystal's structure and ground state.", "Calculated moments can open a gap as narrow as this crystal's in one that is really a metal, as r²SCAN's do in TaSe₂, though a real gap may also be wider."]}, "run_times": {"this_property": ["r²SCAN+rVV10 single point with band energies, 6 runs (14 atoms, 200 k-points, spin-polarised): from 59 s (bands at 37 k-points) to 5.6 min (bands at 320 k-points) on 16 vCPUs, summing to 15 min.", "BoltzTraP2, band interpolation and Boltzmann transport (14 atoms, 12 bands, 799 irreducible k-points): 23 s on 4 vCPUs (Intel Xeon).", "Together these used 4.1 vCPU-hours."]}}